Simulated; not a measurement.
{"formula": "BaLa2Te4", "space_group": "Cmcm", "property": "electric field gradients and quadrupole couplings", "method": {"name": "r²SCAN+rVV10", "program": "dft", "known_error": "In our tests on 74 crystals, 83 quadrupole couplings of various elements lay typically 10% from the measured ones, and within 25% four times in five, though small ones can be far off."}, "notes": ["The gradients are for atoms at rest. Vzz is the tensor's principal value of largest size. A coupling is the size of eQVzz/h, for the isotope's tabulated quadrupole moment Q (Stone, IAEA, INDC(NDS)-0833, 2021). A site's number counts its element's sites in the structure's order.", "Spin–orbit coupling is left out, which can move the gradients at and beside Te. In our tests it moved some heavy elements' by next to nothing, and Bi's in Bi₂Se₃ by over half.", "The remaining notes are on the crystal's structure and ground state.", "Without spin–orbit coupling, a narrow gap in r²SCAN+rVV10 of a compound of Sb, Te, Hg or Tl can be too wide as well as too narrow.", "With spin–orbit coupling a gap in r²SCAN+rVV10 is usually too narrow, so it needn't be nearer the real one than the gap without."], "values": {"sites": {"Ba": {"Vzz_1e21_V_per_m2": 7.2, "asymmetry": 0.35, "isotope": "137Ba", "quadrupole_coupling_size_MHz": 41.1, "highest_NQR_line_MHz": 21.0}, "La": {"Vzz_1e21_V_per_m2": -5.3, "asymmetry": 0.35, "Vzz_axis": "towards a neighbouring Te", "isotope": "139La", "quadrupole_coupling_size_MHz": 26.4, "highest_NQR_line_MHz": 5.59}, "Te1": {"Vzz_1e21_V_per_m2": 2.93, "asymmetry": 0.47}, "Te2": {"Vzz_1e21_V_per_m2": 4.28, "asymmetry": 0.12}, "Te3": {"Vzz_1e21_V_per_m2": -5.28, "asymmetry": 0.21}}}, "structure": {"cell": {"a": 4.644, "b": 15.161, "c": 15.645}, "sites": [["Ba", "4c", 0, 0.1117, 0.25], ["La", "8f", 0, 0.3654, 0.0671], ["Te", "4a", 0, 0, 0], ["Te", "4c", 0, 0.4468, 0.25], ["Te", "8f", 0, 0.2707, 0.6182]], "relaxed_in": "r²SCAN+rVV10", "starting_structure": "a calculated one from the Alexandria database"}, "ground_state": {"method": "r²SCAN+rVV10", "program": "dft", "energy_above_hull_meV_per_atom": 46, "magnetic_order": "none"}, "notes_on_the_results": {"notes": ["The remaining notes are on the crystal's structure and ground state.", "The crystal lies 46 meV per atom above another structure of this formula, one built by analogy in space group I-42d."]}, "run_times": {"this_property": ["r²SCAN+rVV10 single point with electric field gradients (14 atoms, 80 k-points): 16 s on 16 vCPUs (AMD EPYC)."]}}